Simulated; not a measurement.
{"formula": "LaRhBi2", "space_group": "I4/mmm", "property": "relaxed structure and formation energy", "method": {"name": "r²SCAN+rVV10", "program": "dft"}, "notes": ["A learned potential took the relaxation's first steps, and DFT finished it. No distortion of lower symmetry was looked for, except any that an order of spins or orbitals brings, so the crystal may be unstable against one.", "The values with spin–orbit coupling rest on a further run, with no atom moved and the spins started along c. All the others leave it out. In our tests on four compounds of Pb, formation energies lay 0.12 eV per atom below measured enthalpies on average without the coupling, and 0.03 below with it.", "The hull is built from a list of measured and predicted phases of these elements, in the same method. Most of those were relaxed by a learned potential and then loosely by DFT, which in a few left the potential's cell as it was.", "In our tests the cohesive energies of 22 transition metals missed by 0.4 eV per atom on average, and a compound carries its elements' errors in proportion.", "Without spin–orbit coupling, which lowers free atoms of Tl, Pb, Bi and Po, the cohesive energy is too high.", "The states at the Fermi level are averaged over about 0.1 eV.", "A label such as Bi1 counts that element's sites, in the structure's order.", "The formation energy is relative to double hcp La, fcc Rh and rhombohedral Bi.", "The magnetic orders were compared without spin–orbit coupling, which is strong on Rh, and can change which is lowest."], "caution": "Some of these results are doubtful; see the notes after them.", "structure": {"cell": {"a": 4.618, "c": 19.899}, "sites": [["La", "4e", 0, 0, 0.1307], ["Rh", "4d", 0, 0.5, 0.25], ["Bi", "4c", 0, 0.5, 0], ["Bi", "4e", 0, 0, 0.3245]], "relaxed_in": "r²SCAN+rVV10", "before_relaxation": {"source": "a calculated one from the Alexandria database", "space_group": "I4/mmm", "cell": {"a": 4.686, "c": 19.769}, "sites": [["La", "4e", 0, 0, 0.1322], ["Rh", "4d", 0, 0.5, 0.25], ["Bi", "4c", 0, 0.5, 0], ["Bi", "4e", 0, 0, 0.3259]]}}, "values": {"formation_energy_eV_per_atom": -0.723, "energy_above_hull_meV_per_atom": 31, "cohesive_energy_eV_per_atom": 4.51, "band_gap_eV": 0.0, "states_at_fermi_level_per_eV_per_atom": 0.65, "unenhanced_sommerfeld_coefficient_mJ_per_K2_per_mol_of_atoms": 1.53, "density_g_per_cm3": 10.32, "volume_Å3_per_atom": 26.53, "magnetic_order": "ferromagnetic", "kind_of_order_is_decided_in_this_method": false, "net_moment_μB_per_formula_unit": 0.53, "formation_energy_with_spin_orbit_eV_per_atom": -0.7, "band_gap_with_spin_orbit_eV": 0.0, "states_at_fermi_level_with_spin_orbit_per_eV_per_atom": 0.63, "dimensions_of_bonding": 3, "is_polar": false, "nearest_neighbours_Å": {"Rh–Bi": 2.74, "Bi–Bi": 3.27, "La–Rh": 3.31}, "neighbours": {"La": "4 Rh at 3.31 Å and 8 Bi (4 at 3.38 and 4 at 3.48 Å) [1 more Bi at 3.86 Å]", "Rh": "4 Bi at 2.74 Å, 4 Rh at 3.27 Å and 4 La at 3.31 Å", "Bi1": "4 Bi at 3.27 Å and 4 La at 3.48 Å", "Bi2": "4 Rh at 2.74 Å and 4 La at 3.38 Å [1 more La at 3.86 Å]"}, "lowest_mixture_of_other_formulas": [{"formula": "LaBi", "space_group": "Fm-3m", "share_of_atoms": 0.5, "formation_energy_eV_per_atom": -1.305, "structure_is_from": "the Materials Project"}, {"formula": "RhBi", "space_group": "P6_3/mmc", "share_of_atoms": 0.5, "formation_energy_eV_per_atom": -0.202, "structure_is_from": "the Materials Project"}], "energy_above_that_mixture_meV_per_atom": 31}, "notes_on_the_results": {"notes": ["Another structure of this formula, one from Alexandria in space group P4/nmm, lies 11 meV per atom below the crystal. That structure has a formation energy of −0.733 eV per atom and 26.5 Å³ per atom, and is listed with 8 atoms in its primitive cell. On its own mesh of k-points, that structure's gap is zero in r²SCAN+rVV10 (a full calculation may find another magnetic order, and a gap that differs by about 1 eV).", "The magnetic order is undecided, since the lowest states are too close to rank with confidence. DFT often gives a metal weak moments that the real one lacks, so this one's may not be real."], "on_the_method": {"known_error": "On compounds with a large volume per atom in our tests, it missed measured formation enthalpies by 0.06 eV per atom and volumes by 1.7% on average. Its competing phases and elements may have used any of our builds. Put on one zero, their energies agreed within 0.13 meV per atom in nine of ten, but about one magnetic run in fifty ended in another state."}}, "run_times": {"relaxation_and_ground_state": ["The learned potential PET-MAD, first guess at the structure, which DFT may not use (8 atoms): 10 s on 4 vCPUs (AMD EPYC).", "r²SCAN+rVV10 single point, 5 runs (8 atoms): from 9 s (144 k-points, light settings) to 19 s (288 k-points, spin-polarised, light settings) on 4 vCPUs (AMD EPYC), summing to 68 s.", "r²SCAN+rVV10 single point, 8 runs (spin-polarised): from 9 s (16 atoms, 72 k-points, light settings) to 39 s (32 atoms, 72 k-points, light settings) on 16 vCPUs (AMD EPYC), summing to 2.2 min.", "r²SCAN+rVV10 relaxation (8 atoms, 243 k-points, spin-polarised, 5 steps): 17 s on 16 vCPUs (AMD EPYC).", "r²SCAN+rVV10 single point (8 atoms, 144 k-points, spin-polarised, light settings): 86 s on 4 vCPUs (AMD EPYC).", "r²SCAN+rVV10 single point with band energies (8 atoms, 512 k-points, bands at 127 k-points, spin-polarised): 21 s on 16 vCPUs (AMD EPYC).", "r²SCAN+rVV10 single point with density of states (8 atoms, 147 k-points, 1,176-point k-mesh for the density of states, spin-polarised): 13 s on 16 vCPUs (AMD EPYC).", "r²SCAN+rVV10+SOC single point with density of states (8 atoms, 147 k-points, 1,176-point k-mesh for the density of states): 33 s on 16 vCPUs (AMD EPYC).", "Together these used 68 vCPU-minutes."]}}